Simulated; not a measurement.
{"formula": "RhPdPt2", "space_group": "P4/mmm", "property": "orbital make-up of the electronic states", "method": {"name": "r²SCAN, with Löwdin's projections of the states", "program": "our DFT code", "known_error": "In our tests on 61 crystals, our DFT code and VASP agreed within 0.05 eV on a centre and 1 point on a share nine times in ten, but another choice of orbitals often changes a share by 10 to 60% of itself, and typically moves a centre by 0.1 eV, or by 0.3 for an early metal's d and 0.7 for a metal's p."}, "notes": ["Our DFT code projects the states on free atoms' orbitals, made orthogonal by Löwdin's method, and our own script averages over energy, so counts and shares are approximate.", "A shell's centre is the mean energy of the middle 80% of its filled states, over all its element's atoms, and its marks are the means around their 10% and 90% points. Its count includes its share of the bonds, so a formally empty shell has one too.", "Energies are from the Fermi level, and states are counted down to −12 eV. A shell may have gaps between its marks, so its centre is a mean and needn't be a level. Weight in a distant band can pull a mark far out, and the centre too.", "Densities of states are of both spins, and are converged to about 5%, except beside narrow peaks and in dips. Those at the Fermi level are averaged over about 0.1 eV, so beside a steep edge they take in its tail.", "The rest of the states lies in shells that aren't named, such as most elements' outer s, or in no orbital, as between the atoms. Most metals' empty p shells aren't projected on, so their neighbours' counts and shares take in part of that weight.", "These states are calculated without spin–orbit coupling, which would split Pt 5d.", "The remaining notes are on the crystal's structure and ground state.", "The magnetic orders were compared without spin–orbit coupling, which is strong on Rh, and can change which is lowest.", "r²SCAN can give a metal moments that are too large, or that the real one lacks, and can choose the wrong order."], "values": {"filled_shells": {"Rh 4d": {"electrons_per_atom": 8.2, "centre_eV": -2.51, "lower_mark_eV": -5.5, "upper_mark_eV": -0.4}, "Pd 4d": {"electrons_per_atom": 9.2, "centre_eV": -3.14, "lower_mark_eV": -5.6, "upper_mark_eV": -0.7}, "Pt 5d": {"electrons_per_atom": 8.9, "centre_eV": -3.47, "lower_mark_eV": -5.8, "upper_mark_eV": -0.8}}, "states_at_the_fermi_level_per_eV_per_atom": 1.35, "mean_states_per_eV_per_atom_in_ranges_from_the_fermi_level": {"−1.5 to 0 eV": 1.38, "−0.3 to 0 eV": 1.51, "0 to 0.3 eV": 1.27, "0 to 1.5 eV": 0.68}, "shares_at_the_fermi_level_percent": {"Pt 5d": 44, "Rh 4d": 33, "Pd 4d": 18, "the rest": 5}, "states_at_the_fermi_level_per_eV_per_atom_of_its_element": {"Rh 4d": 1.79, "Pd 4d": 0.99, "Pt 5d": 1.19}}, "structure": {"cell": {"a": 3.902, "c": 3.902}, "sites": [["Rh", "1a", 0, 0, 0], ["Pd", "1c", 0.5, 0.5, 0], ["Pt", "2e", 0, 0.5, 0.5]], "relaxed_in": "r²SCAN", "starting_structure": "a calculated one from the Alexandria database"}, "ground_state": {"method": "r²SCAN", "program": "our DFT code", "energy_above_hull_meV_per_atom": 34, "magnetic_order": "ferromagnetic"}, "notes_on_the_results": {"notes": ["Within 1.5 eV of the Fermi level the density of states, per eV and atom and averaged over about 0.1 eV, is highest (1.64) at −0.35 eV. Within 1.5 eV of the Fermi level it is lowest (0.26) at +1.40 eV."]}, "run_times": {"this_property": ["Our DFT code, r²SCAN single point with density of states, 2 runs (4 atoms, 9×9×9 k-mesh, 17×17×17 k-mesh for the density of states, spin-polarised): 63 to 67 s each on 4 vCPUs (Intel Xeon).", "Our DFT code, r²SCAN single point with density of states (4 atoms, 14×14×14 k-mesh, 17×17×17 k-mesh for the density of states, spin-polarised): 25 s on 16 vCPUs (AMD EPYC).", "Together these used 15 vCPU-minutes."]}}